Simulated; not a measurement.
{"material": "amorphous SiO₂/largely crystalline HfO₂ with an oxide layer of 50% Lu and 50% Nb, at 3.6×10¹⁴ cations/cm²", "family": "thinner and thicker dipole layers between amorphous silica and largely crystalline hafnia", "design": {"dopant": "Lu", "codopant": "Nb", "share": 50, "cations": 4}, "added_cations_1e14_per_cm2": {"Lu": 1.81, "Nb": 1.81}, "method": "Learned potentials made this structure. NEP89 quenched the two films, and PET-MAD relaxed them, and then, with every mass set to 25 u, melted the middle of the stack at 5000 K, held it at 3200 K for 4.5 ps, cooled it to 1400 K in 9 ps and then to 100 K, and relaxed it. r²SCAN at 500 eV (PAW, Γ point, dipole correction) then relaxed it for up to 12 steps, towards 0.12 eV/Å. Atoms tagged 0 stayed where the potentials put them, and those tagged 2 moved as one body. The undoped stacks' and crystalline oxides' values were calculated beforehand in the DFT code, with the same PAW files. A threshold shift is the vacuum step of a blank, which is the same stack with a layer of HfO₂, less this stack's. The blank's layer has as many cations as this one. What HSE06 adds to the blank is taken from a blank with eight. No cell was tested for whether bonds still join the silica to the hafnia.", "check_against_measurements": "At this dose the method failed its check. With La, Al and Y, mean shifts from the blank were 0.165 V off, where predicting no shift gives 0.166, though the three came out in the measured order. From the stack with no layer, which wasn't the check's zero, they were 0.05 V off. The measured values were interpolated or scaled from other doses, and the other elements and quantities are unchecked at this one. No measured shift was compared for Lu. No measured shift was compared for Nb.", "limits": "There is no silicon channel, gate metal or fixed charge, and the layer was put at the interface by hand. The potentials have no explicit long-range electrostatics. PET-MAD's energies favour large dipoles more than r²SCAN's do, so it probably exaggerates differences between layers. The slab's free faces can set its gap. The melt's height is fixed by an assumed volume for each oxide, which the added thickness mostly repeats.", "note": "This is one small glass. Its step scatters from glass to glass by 0.6 to 1.2 V, depending on the layer, so only the mean of many is a prediction. A state's shares are as the DFT code divides it among the atoms, and another division would give other shares.", "zero_of_the_shifts": "The blank only adds HfO₂ to HfO₂, which should shift nothing, yet its vacuum step lies 0.21 ± 0.05 V from that of the stack with no layer, for an unknown cause. So the zero of these shifts is unsure by about that much, and those from the blank were mostly more negative than the measured ones. This layer's mean shift is negative from the blank and positive from the stack with no layer, so the calculation doesn't show which way it moves a threshold.", "threshold_shift_of_all_cells_V": {"mean": -0.045, "standard_error": 0.076, "cells": 127, "mean_from_the_stack_with_no_layer": 0.175}, "r2SCAN": {"vacuum_step_hafnia_less_silica_eV": -3.13, "slab_gap_eV": 2.442, "highest_filled_state_shares": {"Si": 0.04, "O": 0.95, "Hf": 0.0, "Lu": 0.0, "Nb": 0.0}, "lowest_empty_state_shares": {"Si": 0.0, "O": 0.4, "Hf": 0.37, "Lu": 0.0, "Nb": 0.23}, "threshold_shift_V": 1.598, "largest_force_left_eV_per_angstrom": 0.112, "dopants": {"Lu": {"effective_coordination_number": 4.72, "oxygen_bond_angstrom": 2.181, "share_of_its_oxygens_on_Si": 0.62, "share_of_its_oxygens_on_Hf": 0.25}, "Nb": {"effective_coordination_number": 4.07, "oxygen_bond_angstrom": 1.886, "share_of_its_oxygens_on_Si": 0.0, "share_of_its_oxygens_on_Hf": 0.78}}, "Si_O_Si_bridges": 43, "oxygens_on_one_Si": 11, "O_O_bonds": 0}, "structure_from_the_learned_potentials": {"cell_angstrom": [10.5, 10.5, 28.0], "elements": "Si O O Si O O O O O O O O O O Si O O O O Si O Si O Si O O O Si O O Si O Si Si O O O O O Si O O Si Si Si Si Si O O O O O O Si Si O O O Si Si Si Si O O O O O O Si Si O O O O Hf O O Hf Hf O O Hf O O O O O Hf Hf O O Hf Hf O O Hf O O O O O Hf O O O Hf Hf Hf O O Hf O O O Hf O O O O O O O O Hf O Hf Hf Hf Hf O O O O O O O O Hf Hf Hf Hf O O O O O O O O Lu O O Lu O Nb Nb", "tags": "100111110011010010000000101011011001100100010100000110010011110011111001221221222221111112221121211121212221121212221122112211212111221212221111111111111111", "positions_angstrom": [[5.558, 5.149, 9.942], [6.033, 1.217, 6.377], [3.886, 8.082, 8.693], [4.031, 2.654, 11.1], [9.979, 1.075, 12.611], [9.879, 7.445, 14.329], [10.058, 0.248, 10.01], [6.979, 4.48, 10.326], [4.447, 2.524, 8.103], [1.002, 2.716, 5.34], [2.85, 2.06, 10.114], [7.555, 1.886, 11.051], [8.086, 0.843, 8.062], [1.531, 7.898, 9.894], [3.244, 1.565, 8.633], [6.092, 9.52, 7.909], [1.175, 7.699, 12.605], [9.304, 9.105, 8.111], [6.905, 5.936, 6.105], [1.547, 9.244, 5.944], [5.449, 5.414, 8.356], [9.769, 4.477, 8.572], [0.288, 3.91, 7.472], [2.596, 6.413, 6.067], [9.531, 9.036, 12.1], [10.462, 9.365, 5.664], [7.628, 10.05, 10.23], [6.982, 0.121, 7.079], [3.467, 3.016, 12.574], [4.445, 4.102, 10.45], [2.14, 1.703, 5.955], [9.083, 3.775, 11.718], [4.698, 7.29, 11.896], [4.805, 9.402, 8.88], [7.857, 9.764, 6.011], [8.9, 3.226, 9.136], [5.62, 7.97, 12.964], [8.753, 5.523, 7.882], [1.642, 5.239, 5.469], [3.886, 9.449, 16.24], [5.622, 3.816, 6.204], [9.032, 7.354, 6.048], [8.516, 5.862, 6.318], [9.991, 7.623, 12.698], [4.952, 2.414, 6.553], [10.346, 10.437, 11.588], [9.152, 8.893, 6.476], [4.192, 6.049, 6.047], [2.104, 0.169, 5.403], [2.278, 7.878, 5.362], [9.487, 4.816, 5.457], [5.193, 1.55, 11.063], [1.429, 10.008, 11.575], [5.515, 5.344, 6.72], [2.284, 7.912, 8.444], [5.291, 9.684, 10.39], [2.138, 6.531, 7.622], [2.01, 1.713, 7.591], [8.773, 10.302, 9.132], [1.958, 8.509, 11.342], [10.206, 4.948, 11.491], [8.054, 3.302, 10.505], [3.814, 0.082, 8.471], [1.738, 9.137, 7.547], [0.011, 5.08, 9.893], [3.842, 8.008, 17.027], [5.461, 6.616, 10.625], [6.715, 0.098, 12.646], [6.356, 0.32, 11.038], [0.465, 4.179, 5.882], [3.65, 2.209, 5.605], [3.829, 6.019, 12.425], [7.35, 9.995, 22.594], [2.102, 2.984, 22.611], [7.49, 8.446, 18.588], [2.102, 9.988, 22.599], [4.545, 6.481, 22.66], [1.404, 8.066, 14.868], [5.974, 2.984, 21.12], [9.789, 2.988, 22.657], [7.349, 2.991, 22.587], [0.729, 9.989, 21.127], [9.791, 6.491, 22.651], [0.328, 9.795, 15.411], [4.957, 4.889, 17.371], [1.268, 9.869, 19.008], [4.241, 4.746, 14.935], [5.328, 1.116, 17.773], [7.061, 4.902, 18.393], [2.101, 6.491, 22.61], [4.545, 2.978, 22.655], [0.731, 2.99, 21.136], [3.754, 4.277, 18.872], [7.344, 1.328, 17.534], [10.114, 4.738, 20.842], [3.352, 5.967, 16.496], [2.138, 8.236, 20.647], [3.035, 9.226, 14.889], [6.223, 6.616, 19.081], [3.544, 2.264, 18.486], [7.386, 8.238, 20.642], [8.649, 6.57, 15.975], [10.112, 8.24, 20.836], [3.334, 6.326, 18.745], [2.141, 4.741, 20.654], [8.644, 8.239, 22.224], [3.394, 1.231, 22.232], [8.732, 1.558, 18.814], [0.696, 6.495, 19.047], [7.388, 4.746, 20.638], [1.803, 1.192, 18.428], [4.544, 9.981, 22.658], [8.77, 9.982, 18.842], [9.791, 9.989, 22.65], [8.641, 1.239, 22.221], [7.384, 1.239, 20.636], [8.587, 8.613, 16.724], [1.329, 7.58, 16.768], [10.113, 1.242, 20.837], [4.858, 1.232, 20.836], [3.299, 0.097, 17.286], [5.282, 2.312, 16.159], [4.863, 4.735, 20.845], [3.393, 8.231, 22.233], [5.853, 3.169, 19.028], [2.785, 4.751, 13.291], [8.641, 4.738, 22.224], [2.141, 7.904, 18.561], [5.975, 9.984, 21.125], [0.82, 2.915, 19.034], [2.246, 6.207, 14.794], [10.108, 5.129, 16.303], [2.138, 1.243, 20.648], [4.861, 8.232, 20.842], [1.006, 4.722, 12.393], [7.351, 6.49, 22.604], [10.297, 1.184, 17.426], [0.732, 6.489, 21.133], [5.98, 6.485, 21.13], [3.396, 4.732, 22.238], [0.108, 4.757, 18.1], [8.236, 0.318, 14.979], [5.975, 9.868, 18.894], [5.399, 10.0, 16.039], [2.209, 4.556, 17.412], [3.5, 8.346, 11.563], [8.462, 6.481, 18.04], [6.826, 3.293, 13.994], [7.084, 7.262, 15.117], [6.547, 9.152, 14.32], [8.799, 3.658, 18.562], [9.457, 6.345, 11.922], [8.076, 1.682, 13.166], [7.318, 4.798, 16.336], [5.881, 3.869, 15.412], [9.37, 10.295, 16.33]]}, "structure_after_r2SCAN": {"cell_angstrom": [10.5, 10.5, 28.0], "elements": "Si O O Si O O O O O O O O O O Si O O O O Si O Si O Si O O O Si O O Si O Si Si O O O O O Si O O Si Si Si Si Si O O O O O O Si Si O O O Si Si Si Si O O O O O O Si Si O O O O Hf O O Hf Hf O O Hf O O O O O Hf Hf O O Hf Hf O O Hf O O O O O Hf O O O Hf Hf Hf O O Hf O O O Hf O O O O O O O O Hf O Hf Hf Hf Hf O O O O O O O O Hf Hf Hf Hf O O O O O O O O Lu O O Lu O Nb Nb", "tags": "100111110011010010000000101011011001100100010100000110010011110011111001221221222221111112221121211121212221121212221122112211212111221212221111111111111111", "positions_angstrom": [[5.588, 5.105, 9.932], [6.033, 1.217, 6.377], [3.886, 8.082, 8.693], [4.092, 2.589, 11.095], [10.082, 1.051, 12.604], [9.925, 7.368, 14.274], [10.073, 0.244, 10.001], [6.996, 4.419, 10.322], [4.447, 2.524, 8.103], [1.002, 2.716, 5.34], [2.885, 2.017, 10.135], [7.621, 1.825, 11.06], [8.086, 0.843, 8.062], [1.52, 7.877, 9.887], [3.244, 1.565, 8.633], [6.092, 9.52, 7.909], [1.22, 7.666, 12.58], [9.304, 9.105, 8.111], [6.905, 5.936, 6.105], [1.547, 9.244, 5.944], [5.449, 5.414, 8.356], [9.769, 4.477, 8.572], [0.288, 3.91, 7.472], [2.596, 6.413, 6.067], [9.587, 9.02, 12.09], [10.462, 9.365, 5.664], [7.658, 9.993, 10.219], [6.982, 0.121, 7.079], [3.534, 2.926, 12.581], [4.483, 4.049, 10.455], [2.14, 1.703, 5.955], [9.107, 3.748, 11.715], [4.707, 7.236, 11.87], [4.805, 9.402, 8.88], [7.857, 9.764, 6.011], [8.926, 3.207, 9.136], [5.553, 7.917, 13.006], [8.753, 5.523, 7.882], [1.642, 5.239, 5.469], [4.029, 9.345, 16.119], [5.622, 3.816, 6.204], [9.032, 7.354, 6.048], [8.516, 5.862, 6.318], [10.042, 7.588, 12.642], [4.952, 2.414, 6.553], [10.408, 10.421, 11.556], [9.152, 8.893, 6.476], [4.192, 6.049, 6.047], [2.104, 0.169, 5.403], [2.278, 7.878, 5.362], [9.487, 4.816, 5.457], [5.26, 1.495, 11.08], [1.484, 9.984, 11.552], [5.515, 5.344, 6.72], [2.284, 7.912, 8.444], [5.314, 9.638, 10.393], [2.138, 6.531, 7.622], [2.01, 1.713, 7.591], [8.785, 10.296, 9.12], [1.995, 8.484, 11.31], [10.223, 4.913, 11.464], [8.081, 3.253, 10.504], [3.814, 0.082, 8.471], [1.738, 9.137, 7.547], [0.04, 5.065, 9.879], [4.026, 7.905, 16.923], [5.526, 6.569, 10.64], [6.799, -0.019, 12.643], [6.398, 0.247, 11.043], [0.465, 4.179, 5.882], [3.65, 2.209, 5.605], [3.819, 5.963, 12.356], [7.538, 9.826, 22.485], [2.29, 2.815, 22.502], [7.544, 8.229, 18.427], [2.29, 9.82, 22.49], [4.734, 6.312, 22.551], [1.463, 7.933, 14.812], [6.163, 2.815, 21.011], [9.978, 2.819, 22.548], [7.538, 2.822, 22.478], [0.918, 9.82, 21.018], [9.979, 6.322, 22.542], [0.329, 9.416, 15.728], [5.076, 4.732, 17.303], [1.459, 9.726, 18.912], [4.318, 4.664, 14.853], [5.498, 1.035, 17.682], [7.201, 4.718, 18.282], [2.29, 6.322, 22.501], [4.734, 2.81, 22.546], [0.92, 2.821, 21.027], [3.807, 4.175, 18.751], [7.562, 1.133, 17.392], [10.303, 4.57, 20.733], [3.451, 5.889, 16.367], [2.326, 8.068, 20.539], [3.028, 9.151, 14.87], [6.369, 6.447, 18.973], [3.716, 2.144, 18.428], [7.575, 8.069, 20.534], [8.698, 6.364, 15.794], [10.301, 8.071, 20.727], [3.496, 6.217, 18.667], [2.329, 4.572, 20.546], [8.833, 8.07, 22.116], [3.582, 1.062, 22.124], [8.89, 1.483, 18.707], [0.854, 6.353, 18.95], [7.576, 4.578, 20.529], [1.966, 1.05, 18.314], [4.733, 9.812, 22.549], [8.931, 9.731, 18.518], [9.979, 9.82, 22.541], [8.829, 1.07, 22.112], [7.573, 1.071, 20.527], [8.22, 8.437, 16.451], [1.601, 7.254, 16.683], [10.302, 1.073, 20.728], [5.046, 1.063, 20.727], [3.502, 0.002, 17.199], [5.428, 2.201, 16.08], [5.052, 4.566, 20.736], [3.582, 8.062, 22.124], [6.13, 2.915, 18.908], [2.819, 4.661, 13.207], [8.83, 4.57, 22.116], [2.307, 7.773, 18.453], [6.164, 9.816, 21.016], [1.008, 2.791, 18.936], [2.32, 6.094, 14.69], [10.222, 4.971, 16.166], [2.326, 1.075, 20.539], [5.05, 8.064, 20.733], [1.02, 4.686, 12.37], [7.54, 6.321, 22.495], [10.414, 1.035, 17.409], [0.92, 6.321, 21.024], [6.169, 6.316, 21.021], [3.585, 4.563, 22.129], [0.251, 4.645, 17.952], [8.402, 0.185, 14.929], [6.134, 9.737, 18.812], [5.546, 9.833, 15.868], [2.33, 4.439, 17.314], [3.53, 8.302, 11.518], [8.596, 6.313, 17.897], [6.868, 3.227, 13.869], [7.165, 6.764, 14.772], [6.78, 8.912, 14.25], [8.973, 3.508, 18.458], [9.483, 6.323, 11.877], [8.158, 1.583, 13.152], [7.459, 4.557, 16.273], [5.962, 3.784, 15.298], [9.311, 10.103, 16.413]]}, "run_times": ["melt and quench of 2 cells with the learned potential PET-MAD, 64 runs (156 atoms): 2,317 to 8,830 s each on 4 vCPUs (AMD EPYC, Intel Xeon).", "r²SCAN relaxation, 128 runs (156 atoms): 82 to 700 s each on 16 vCPUs (AMD EPYC, Intel Xeon).", "HSE06 single point, 4 runs (156 atoms): 394 to 645 s each on 16 vCPUs (AMD EPYC, Intel Xeon)."]}